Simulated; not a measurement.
{"formula": "SnBi", "space_group": "C2/m", "property": "relaxed structure and formation energy", "method": {"name": "r²SCAN+rVV10", "program": "dft"}, "notes": ["The values with spin–orbit coupling rest on a further run, with no atom moved. All the others leave it out.", "The hull is built from a list of measured and predicted phases of these elements, in the same method. Most of those were relaxed by a learned potential and then loosely by DFT, which in a few left the potential's cell as it was.", "Without spin–orbit coupling, which lowers free atoms of Tl, Pb, Bi and Po, the cohesive energy is too high.", "The states at the Fermi level are averaged over about 0.1 eV.", "The formation energy is relative to grey Sn and rhombohedral Bi."], "values": {"formation_energy_eV_per_atom": 0.09, "energy_above_hull_meV_per_atom": 90, "cohesive_energy_eV_per_atom": 2.92, "band_gap_eV": 0.0, "states_at_fermi_level_per_eV_per_atom": 0.47, "unenhanced_sommerfeld_coefficient_mJ_per_K2_per_mol_of_atoms": 1.12, "density_g_per_cm3": 8.95, "volume_Å3_per_atom": 30.4, "magnetic_order": "none", "formation_energy_with_spin_orbit_eV_per_atom": 0.1, "band_gap_with_spin_orbit_eV": 0.0, "states_at_fermi_level_with_spin_orbit_per_eV_per_atom": 0.49, "dimensions_of_bonding": 3, "is_polar": false, "nearest_neighbours_Å": {"Sn–Sn": 3.08, "Sn–Bi": 3.14}, "neighbours": {"Sn": "4 Sn (1 at 3.08, 2 at 3.23 and 1 at 3.47 Å) and 3 Bi at 3.14 Å", "Bi": "3 Sn at 3.14 Å and 3 Bi (2 at 3.23 and 1 at 3.30 Å)"}, "lowest_mixture_of_other_formulas": [{"formula": "Bi", "share_of_atoms": 0.5}, {"formula": "Sn", "share_of_atoms": 0.5}], "energy_above_that_mixture_meV_per_atom": 90}, "structure": {"cell": {"a": 12.649, "b": 6.127, "c": 3.229, "beta": 103.63}, "sites": [["Sn", "4i", 0.115, 0, 0.418], ["Bi", "4i", 0.3687, 0, 0.7752]], "relaxed_in": "r²SCAN+rVV10", "before_relaxation": {"source": "a calculated one from the Alexandria database", "space_group": "P-1", "cell": {"a": 3.343, "b": 6.023, "c": 7.055, "alpha": 115.27, "beta": 102.84, "gamma": 90.38}, "sites": [["Sn", "2i", 0.0663, 0.3989, 0.2652], ["Bi", "2i", 0.4044, 0.8863, 0.2374]]}}, "notes_on_the_results": {"notes": ["DFT reaches this structure both by itself and after a learned potential has taken the relaxation's first steps. No distortion of lower symmetry was looked for, except any that an order of spins or orbitals brings, so the crystal may be unstable against one.", "The crystal's relaxation began in space group P-1 with 4 atoms in the primitive cell, and ended within 0.03 Å of the higher symmetry of space group C2/m.", "Another structure of this formula, one built by analogy in space group Fm-3m, lies 22 meV per atom below the crystal. That structure has a formation energy of 0.068 eV per atom and 30.9 Å³ per atom, and is listed with 2 atoms in its primitive cell. On its own mesh of k-points, that structure's gap is zero in r²SCAN+rVV10.", "No moments survive from a start with parallel spins."], "on_the_method": {"known_error": "On compounds with a large volume per atom in our tests, it missed measured formation enthalpies by 0.06 eV per atom and volumes by 1.7% on average. Its competing phases and elements may have used any of our builds. Put on one zero, their energies agreed within 0.13 meV per atom in nine of ten, but about one magnetic run in fifty ended in another state."}}, "run_times": {"relaxation_and_ground_state": ["The learned potential PET-MAD, first guess at the structure, which DFT may not use (4 atoms): 12 s on 4 vCPUs (AMD EPYC).", "r²SCAN+rVV10 single point, 3 runs (4 atoms): from 10 s (84 k-points, spin-polarised) to 10 s (270 k-points, light settings) on 4 vCPUs (Intel Xeon), summing to 30 s.", "r²SCAN+rVV10 single point (4 atoms, 270 k-points, spin-polarised, light settings): 9 s on 16 vCPUs (Intel Xeon).", "r²SCAN+rVV10 relaxation, 5 runs (4 atoms): from 9 s (128 k-points, 7 steps) to 2.1 min (330 k-points, 21 steps) on 16 vCPUs (Intel Xeon), summing to 4.5 min.", "r²SCAN+rVV10 single point with band energies (4 atoms, 420 k-points, bands at 1,024 k-points): 16 s on 16 vCPUs (Intel Xeon).", "r²SCAN+rVV10 single point with density of states (4 atoms, 1,200 k-points): 24 s on 16 vCPUs (Intel Xeon).", "r²SCAN+rVV10+SOC single point with density of states (4 atoms, 1,200 k-points): 63 s on 16 vCPUs (Intel Xeon).", "Together these used 1.7 vCPU-hours."]}}